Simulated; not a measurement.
{"formula": "KVO(PO4)", "space_group": "Pna2_1", "property": "magnetic ground state among collinear orders", "method": {"name": "r²SCAN+U (U = 1 eV on V)", "program": "dft", "known_error": "On oxides and halides with a U in our tests, it told rightly whether a magnet has a net moment or is an antiferromagnet in 158 of 184, missed measured ordered moments by 0.3 μB on average, and gave an order to 10 of 11 that really have none. Its competing phases and elements may have used any of our builds. Put on one zero, their energies agreed within 0.13 meV per atom in nine of ten, but about one magnetic run in fifty ended in another state."}, "notes": ["The moments are spins alone, and a site's is that within a sphere whose radius is about 0.4 of its atom's shortest bond.", "A label such as V1 counts that element's sites, in the structure's order.", "A U can give moments to a compound with one d electron that really has none, as it does the metal SrVO₃, and VO₂, whose ions really pair."], "caution": "Some of these results are doubtful; see the notes after them.", "structure": {"cell": {"a": 12.765, "b": 6.371, "c": 10.496}, "sites": [["K", "4a", 0.1044, 0.2035, 0], ["K", "4a", 0.1243, 0.7787, 0.2551], ["V", "4a", 0.1258, 0.4945, 0.5655], ["V", "4a", 0.2473, 0.7712, 0.8128], ["P", "4a", 0.0027, 0.3333, 0.3039], ["P", "4a", 0.1807, 0.9976, 0.5499], ["O", "4a", 0.0094, 0.5262, 0.6843], ["O", "4a", 0.0179, 0.4788, 0.4188], ["O", "4a", 0.0929, 0.8103, 0.8203], ["O", "4a", 0.1008, 0.1957, 0.2831], ["O", "4a", 0.1112, 0.188, 0.5793], ["O", "4a", 0.1109, 0.8063, 0.5228], ["O", "4a", 0.2193, 0.5403, 0.6735], ["O", "4a", 0.2261, 0.4545, 0.4227], ["O", "4a", 0.2447, 0.4538, 0.1626], ["O", "4a", 0.2463, 0.5339, 0.9341]], "relaxed_in": "r²SCAN+U (U = 1 eV on V)", "starting_structure": "a measured one from the Crystallography Open Database"}, "values": {"magnetic_order": "ferromagnetic", "kind_of_order_is_decided_in_this_method": false, "net_moment_μB_per_formula_unit": 1.0, "magnetisation_T": 0.11, "site_moments_μB": {"V1": 0.73, "V2": 0.77, "O7": -0.1, "O8": -0.1}, "list_of_orders": [{"order": "parallel spins", "energy_meV_per_magnetic_atom": 0}, {"order": "spins opposed in none of the V1–V2 pairs at 3.42 Å, none at 3.50 Å, all at 5.51 Å and half at 5.68 Å", "energy_meV_per_magnetic_atom": 0.2}, {"order": "spins opposed in none of the V1–V2 pairs at 3.42 Å, none at 3.50 Å, none at 5.51 Å and all at 5.68 Å", "energy_meV_per_magnetic_atom": 0.2}, {"order": "spins opposed in none of the V1–V2 pairs at 3.42 Å, half at 3.50 Å, half at 5.51 Å and half at 5.68 Å", "energy_meV_per_magnetic_atom": 0.6}, {"order": "spins opposed in all of the V1–V2 pairs at 3.42 Å, none at 3.50 Å, none at 5.51 Å and all at 5.68 Å", "energy_meV_per_magnetic_atom": 12.3}]}, "measured": ["The measured magnetic order is antiferromagnetic, doubling the 6.4 Å axis, at 1.5 K, by neutron diffraction, on a powder (Mukharjee et al., arXiv:2109.06840, 2021).", "A real order can be non-collinear, or repeat over a longer distance than any of the few arrangements that are calculated."], "ground_state": {"method": "r²SCAN+U", "program": "dft", "energy_above_hull_meV_per_atom": 0}, "notes_on_the_results": {"notes": ["By their coarse meshes of k-points, the list's energies can be several meV off.", "The magnetic order is undecided, since the lowest states are too close to rank with confidence. One of them has opposed spins and no net moment, and the values are for another.", "This is the lowest state found from 51 collinear starts. The list's distances and energies, per V, are from rougher runs with fewer k-points, on the structure relaxed from parallel spins. The gap depends on the order: in r²SCAN+U and on the same k-points, another state, with opposed spins and no net moment, has a gap that is 0.09 eV wider. In the rougher runs, an opposed order at +0.7 meV per V has a gap in r²SCAN+U that is 0.27 eV wider than parallel spins'. The list leaves out further states, from +0.7 up.", "The electrons with a U may settle in several states, and this is the lowest that a search found in this cell."]}}